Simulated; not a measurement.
{"formula": "Mn3SnGe2", "space_group": "P6/mmm", "property": "phonon spectrum", "method": {"name": "harmonic phonons by finite displacements in r²SCAN", "program": "Our DFT code for the forces and phonopy 4.13 for the interpolation, with our own scripts for the force constants and sums", "known_error": "In our tests of r²SCAN, 11 of 136 crystals with a measured structure had an imaginary mode, and in 7 crystals whose lowest mode was at 20i to 73i cm⁻¹, VASP's lay within 9 cm⁻¹ of it."}, "notes": ["Its magnetic state has less symmetry than its space group, as has any distortion that comes with it, which can split modes, and where it makes two kinds of one named point, the softer is listed.", "The electrons are smeared by 0.15 eV, which weakens any anomaly that comes from the Fermi surface.", "The zone's boundary is listed only where a wave doubles the cell.", "r²SCAN can invent an imaginary mode in a magnetic metal: in our test it gave a stable ferromagnet (hcp Co) a large one, in two programs.", "The k-points can move a metal's low modes far: in our tests a denser mesh raised one by half in one metal, and made a large imaginary one real in another.", "The values leave out spin–orbit coupling.", "The remaining notes are on the crystal's structure and ground state.", "r²SCAN puts grey tin, the reference for Sn, about 0.1 eV per atom too far below white tin, the metal (against the real difference in Mehl et al., arXiv:2010.07168). So a metal's formation energy can be about 0.1 eV too high for each Sn atom, as our fit to measured intermetallics also finds, with a wide scatter. That changes its energy above the hull only where elemental Sn is a competing phase.", "r²SCAN can give a metal moments that are too large, or that the real one lacks, and can choose the wrong order.", "r²SCAN's large moments on Mn made several metals' volumes over 5% too large in our tests."], "caution": "Some of these results are doubtful; see the notes after them.", "structure": {"cell": {"a": 5.437, "c": 4.007}, "sites": [["Mn", "3f", 0.5, 0, 0], ["Sn", "1a", 0, 0, 0], ["Ge", "2d", "1/3", "2/3", 0.5]], "relaxed_in": "r²SCAN", "starting_structure": "a calculated one from the Open Quantum Materials Database"}, "values": {"has_imaginary_modes": null, "highest_frequency_cm-1": 320, "optical_frequencies_at_gamma_cm-1": [80, 109, 111, 129, 137, 190, 193, 201, 202, 214, 224, 265, 267, 286, 291], "frequencies_at_zone_boundary_cm-1": {"L": [39, 48, 80, 95, 109, 112, 146, 160, 172, 177, 213, 215, 221, 229, 239, 244, 260, 296], "A": [57, 60, 70, 79, 79, 109, 112, 183, 189, 190, 194, 197, 227, 235, 242, 255, 256, 320], "M": [63, 75, 88, 107, 108, 121, 130, 131, 147, 184, 197, 213, 227, 237, 248, 264, 270, 278]}, "dispersion_cm-1": {"(ζ, 0, 0)": {"ζ = 0": [0, 0, 0, 80, 109, 111, 129, 137, 190, 193, 201, 202, 214, 224, 265, 267, 286, 291], "ζ = 1/8*": [24, 25, 41, 78, 110, 113, 129, 136, 180, 193, 199, 204, 215, 232, 262, 265, 284, 290], "ζ = 1/4*": [46, 49, 75, 77, 111, 121, 128, 134, 161, 194, 195, 207, 218, 246, 254, 259, 278, 287], "ζ = 3/8*": [60, 67, 81, 98, 109, 124, 130, 139, 142, 187, 196, 211, 224, 243, 252, 258, 272, 282], "ζ = 1/2": [63, 75, 88, 107, 108, 121, 130, 131, 147, 184, 197, 213, 227, 237, 248, 264, 270, 278]}, "(ζ, ζ, 0)": {"ζ = 0": [0, 0, 0, 80, 109, 111, 129, 137, 190, 193, 201, 202, 214, 224, 265, 267, 286, 291], "ζ = 1/6*": [51, 57, 78, 83, 110, 123, 126, 134, 157, 195, 198, 205, 219, 248, 252, 255, 277, 287], "ζ = 1/4*": [62, 77, 89, 101, 112, 121, 130, 134, 138, 197, 198, 207, 226, 236, 250, 260, 268, 281], "ζ = 1/3*": [62, 85, 105, 107, 111, 114, 127, 130, 132, 197, 207, 214, 216, 228, 253, 262, 268, 276], "ζ = 1/2": [63, 75, 88, 107, 108, 121, 130, 131, 147, 184, 197, 213, 227, 237, 248, 264, 270, 278]}, "(0, 0, ζ)": {"ζ = 0": [0, 0, 0, 80, 109, 111, 129, 137, 190, 193, 201, 202, 214, 224, 265, 267, 286, 291], "ζ = 1/8*": [29, 31, 45, 81, 109, 110, 118, 122, 198, 199, 201, 205, 216, 217, 264, 266, 283, 294], "ζ = 1/4*": [54, 57, 62, 96, 96, 107, 109, 112, 196, 197, 199, 219, 220, 224, 259, 260, 266, 307], "ζ = 3/8*": [59, 70, 72, 75, 78, 110, 110, 152, 188, 192, 192, 225, 230, 234, 237, 257, 258, 317], "ζ = 1/2": [57, 60, 70, 79, 79, 109, 112, 183, 189, 190, 194, 197, 227, 235, 242, 255, 256, 320]}}, "density_of_states": {"bin_width_cm-1": 20, "percent_of_modes": [0, 1, 5, 10, 8, 11, 7, 4, 4, 8, 11, 12, 10, 5, 4, 1, 0], "percent_imaginary": "<0.1"}, "mean_frequency_cm-1": null, "zero_point_energy_meV_per_atom": null, "vibrational_entropy_J_per_K_mol_atoms": null, "isochoric_heat_capacity_J_per_K_mol_atoms": null}, "ground_state": {"method": "r²SCAN", "program": "our DFT code", "energy_above_hull_meV_per_atom": 82, "magnetic_order": "antiferromagnetic"}, "notes_on_the_results": {"notes": ["The force constants are from frozen waves at 6 distinct wavevectors, on a superlattice that is at least 8 Å across. One more wave was calculated, where the interpolation was imaginary.", "It isn't settled whether any mode is imaginary. The lowest calculated mode is 17i cm⁻¹ at H. That mode's stiffness is within the calculation's noise of zero. It has 48% of its kinetic energy on Ge, 31% on Sn and 20% on Mn. Ge moves furthest.", "The sums over the modes don't count as values, since they need every mode to be real, which is in doubt. With every imaginary mode taken as a real one of the same size, the sums over the zone give a mean frequency of 170 cm⁻¹, a zero-point energy of 31.6 meV per atom, and at 298 K an entropy of 33.7 and a heat capacity of 23.4 J/(K·mol of atoms).", "The forces are those of its calculated antiferromagnetic order at 0 K.", "The dispersion's lines are in the reciprocal axes of the conventional cell, and run from Γ up to the wave that doubles the primitive cell. A point with * is interpolated, which is least sure for the lowest branches, and can make a real mode imaginary. On a superlattice under 10 Å across, a low mode with * can be off by half or more, as one was in our test of HfVGe. The moments make some equivalent directions unlike. Each line is only one of those, and its indices don't say which. Here the interpolation may well make the lowest modes too soft.", "The remaining notes are on the crystal's structure and ground state.", "In its magnetic order, a distortion strains the crystal by up to 0.5% and shifts atoms by up to 0.06 Å, which is averaged out in the structure that is given."]}, "run_times": {"this_property": ["Our DFT code, r²SCAN single point, 59 runs (spin-polarised): from 38 s (12 atoms, 432 k-points) to 10 min (72 atoms, 72 k-points) on 16 vCPUs, summing to 3.0 h.", "phonopy, phonon spectrum and thermal properties from given force constants (6 atoms): 3 s on 4 vCPUs (AMD EPYC).", "phonopy, phonon density of states from given force constants (6 atoms): 2 s on 4 vCPUs (AMD EPYC).", "phonopy, phonon dispersion from given force constants (6 atoms): 2 s on 4 vCPUs (AMD EPYC).", "Together these used 49 vCPU-hours."]}}